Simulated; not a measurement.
{"formula": "Lu2O2S", "space_group": "P-3m1", "property": "band gap", "method": {"name": "HSE06, without phonons or spin–orbit coupling, but for the values that name the coupling", "program": "dft"}, "values": {"band_gap_eV": 4.18, "gap_type": "indirect", "valence_top_at": "A", "conduction_bottom_at": "Γ", "least_direct_gap_eV": 4.24, "least_direct_gap_at": "Γ", "band_gap_with_spin_orbit_eV": 4.12}, "measured": ["The measured optical gap is 4.48 eV, at an unstated temperature, by diffuse reflectance, on a powder, taken here to be of the form with space group P-3m1 (Fonseca et al., ACS Omega, 2025).", "A measured optical gap includes the effect of vibrations, which usually narrow it, by as much as 1 eV in the widest gaps. The exciton's binding lowers it too, and only some calculations include that. It can lie above a calculated one where the gap is indirect or forbidden, or where it is read from a Tauc plot, which depends on the kind of transition that is assumed.", "Measured: band gap 4.48 eV (powder, diffuse reflectance)."], "structure": {"cell": {"a": 3.699, "c": 6.479}, "sites": [["Lu", "2d", "1/3", "2/3", 0.283], ["O", "2d", "1/3", "2/3", 0.6294], ["S", "1a", 0, 0, 0]], "relaxed_in": "r²SCAN", "starting_structure": "a calculated one from the Materials Project"}, "ground_state": {"method": "r²SCAN", "program": "dft", "energy_above_hull_meV_per_atom": 0, "band_gap_eV": 3.48, "magnetic_order": "none"}, "notes_on_the_results": {"notes": ["The gap with spin–orbit coupling is HSE06's, less the 0.06 eV that the coupling takes from the gap in r²SCAN on this structure."], "on_the_method": {"known_error": "In our tests on crystals other than halides to which it gave 4 to 6 eV, HSE06 missed 14 measured band gaps by 0.4 eV on average, nearly always too narrow, and 28 edges of absorption by as much, either way."}}, "run_times": {"this_property": ["HSE06 single point with band energies (5 atoms, 75 k-points, bands at 3 k-points): 8 s on 16 vCPUs (AMD EPYC).", "r²SCAN+SOC single point with band energies (5 atoms, 144 k-points, with a search for the band edges over many further k-points): 7 s on 16 vCPUs (AMD EPYC).", "Together these used 4.0 vCPU-minutes.", "Of these, the runs added for a study of the band edges with spin–orbit coupling (methods run: r²SCAN+SOC) used 1.9 vCPU-minutes.", "A calculation may also rest on runs that weren't added for it."]}}